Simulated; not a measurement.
{"formula": "Zr2TiN2", "space_group": "C2/m", "property": "electric field gradients and quadrupole couplings", "method": {"name": "r²SCAN", "program": "dft", "known_error": "In our tests on 74 crystals, 83 quadrupole couplings of various elements lay typically 10% from the measured ones, and within 25% four times in five, though small ones can be far off."}, "notes": ["The gradients are for atoms at rest. Vzz is the tensor's principal value of largest size. A coupling is the size of eQVzz/h, for the isotope's tabulated quadrupole moment Q (Stone, IAEA, INDC(NDS)-0833, 2021). A site's number counts its element's sites in the structure's order."], "caution": "Some of these results are doubtful; see the notes after them.", "values": {"sites": {"Zr1": {"Vzz_1e21_V_per_m2": -4.53, "asymmetry": 0.02, "isotope": "91Zr", "quadrupole_coupling_size_MHz": 19.3, "highest_NQR_line_MHz": 5.78}, "Zr2": {"Vzz_1e21_V_per_m2": 3.0, "asymmetry": 0.59, "isotope": "91Zr", "quadrupole_coupling_size_MHz": 12.8, "highest_NQR_line_MHz": 3.61}, "Ti": {"Vzz_1e21_V_per_m2": -6.49, "asymmetry": 0.37, "isotope": "49Ti", "quadrupole_coupling_size_MHz": 38.8, "highest_NQR_line_MHz": 8.19}, "N1": {"Vzz_1e21_V_per_m2": -1.67, "asymmetry": 0.18, "Vzz_axis": "along its bonds to Ti and Zr", "isotope": "14N", "quadrupole_coupling_size_MHz": 0.826, "highest_NQR_line_MHz": 0.656}, "N2": {"Vzz_1e21_V_per_m2": 1.33, "asymmetry": 0.4, "Vzz_axis": "along b", "isotope": "14N", "quadrupole_coupling_size_MHz": 0.658, "highest_NQR_line_MHz": 0.559}}}, "structure": {"cell": {"a": 10.166, "b": 4.685, "c": 6.212, "beta": 114.15}, "sites": [["Zr", "4i", 0.0176, 0, 0.2626], ["Zr", "4i", 0.3267, 0, 0.8972], ["Ti", "4i", 0.3529, 0, 0.3955], ["N", "4i", 0.172, 0, 0.0894], ["N", "4i", 0.4938, 0, 0.7423]], "relaxed_in": "r²SCAN", "starting_structure": "a calculated one from the Alexandria database"}, "ground_state": {"method": "r²SCAN", "program": "dft", "energy_above_hull_meV_per_atom": 9, "magnetic_order": "none"}, "notes_on_the_results": {"notes": ["By Löwdin's projections, N1's p orbital along the axis of Vzz holds 1.44 electrons, and the two across it 1.40 each on average; N2's p orbital along the axis of Vzz holds 1.39 electrons, and the two across it 1.42 each on average. These counts move charge from anions to cations, so they compare only between sites with like neighbours, and to about 0.03 electron. In our tests an imbalance of under 0.2 electron followed the gradient poorly.", "At Zr1, Zr2 and Ti, a coarser mesh of k-points may change the gradient by up to a quarter, or by 0.04 × 10²¹ V/m² where it is small."]}, "run_times": {"this_property": ["r²SCAN single point with electric field gradients, 2 runs (10 atoms): 16 s (1,470 k-points) and 32 s (3,159 k-points) on 16 vCPUs (AMD EPYC).", "r²SCAN single point (10 atoms, 768 k-points): 12 s on 16 vCPUs (AMD EPYC).", "Together these used 16 vCPU-minutes."]}}